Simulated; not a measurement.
{"formula": "Zn2(AsO4)(OH)", "space_group": "P-1", "property": "Seebeck coefficient against doping and temperature", "of": {"carriers": "electrons"}, "method": {"name": "Boltzmann equation at a constant relaxation time, on r²SCAN's bands with spin–orbit coupling", "program": "The DFT code and BoltzTraP2 26.3.1", "known_error": "In our only tests with gaps over 1 eV in r²SCAN, on three oxides and TiCoSb, whose gaps reach 2.2 eV, it fell short of all 14 measured coefficients, typically by a third."}, "notes": ["BoltzTraP2 interpolated the bands from 424 k-points that symmetry leaves distinct, and misses further points near the edges by about 1 meV.", "Each mass is that of one parabolic band with as many electrons and the same conductivity or Seebeck coefficient.", "The values without an axis are for grains of all orientations side by side. In so low a symmetry the axes are the conductivity's principal ones, which are found anew at each doping and temperature.", "While one sign of carrier conducts, the coefficient depends on how the relaxation time changes with energy, and not on its length. The second set of values has scattering in proportion to the density of states, which in doped crystals missed measurements by more, nearly always falling short, and sometimes had the wrong sign.", "The highest power factor is sought among the dopings of 10¹⁷ to 10²¹ per cm³ that give the coefficient the carriers' own sign, and leave the Fermi level within 0.5 eV of the gap.", "Doping only moves the Fermi level in the static crystal's bands, which is crude at 10²¹ per cm³. Phonon drag and polarons are left out, and whether the crystal can be so doped or so heated isn't calculated.", "The remaining notes are on the crystal's structure and ground state.", "The gap in r²SCAN is typically 20 to 30% too narrow, by our tests."], "caution": "Some of these results are doubtful; see the notes after them.", "values": {"net_doping_per_cm3": [1e+18, 1e+19, 1e+20, 1e+21], "seebeck_coefficient_microvolt_per_K": {"300 K": [-363, -176, -51, null], "600 K": [-453, -259, -97, null], "900 K": [-506, -311, -134, null]}, "seebeck_coefficient_with_scattering_by_density_of_states_microvolt_per_K": {"300 K": [-313, -136, -31, null], "600 K": [-403, -212, -63, null], "900 K": [-456, -261, -93, null]}, "seebeck_coefficient_by_axis_microvolt_per_K": {"best conducting": {"300 K": [-363, -176, -51, null], "600 K": [-453, -259, -97, null], "900 K": [-506, -311, -135, null]}, "second": {"300 K": [-363, -176, -51, null], "600 K": [-453, -259, -97, null], "900 K": [-507, -311, -135, null]}, "third": {"300 K": [-362, -176, -51, null], "600 K": [-452, -259, -97, null], "900 K": [-506, -310, -134, null]}}, "conductivity_over_relaxation_time_1e18_per_ohm_m_s": {"300 K": [0.077, 0.76, 7.1, null], "600 K": [0.074, 0.74, 7.0, null], "900 K": [0.072, 0.72, 6.9, null]}, "conductivity_over_relaxation_time_by_axis_1e18_per_ohm_m_s": {"best conducting": {"300 K": [0.08, 0.79, 7.4, null], "600 K": [0.078, 0.77, 7.3, null], "900 K": [0.075, 0.75, 7.2, null]}, "second": {"300 K": [0.079, 0.78, 7.3, null], "600 K": [0.076, 0.76, 7.2, null], "900 K": [0.074, 0.74, 7.1, null]}, "third": {"300 K": [0.071, 0.71, 6.6, null], "600 K": [0.069, 0.69, 6.5, null], "900 K": [0.067, 0.67, 6.4, null]}}, "fermi_level_above_the_conduction_band_bottom_eV": {"300 K": [-0.04, 0.03, 0.21, null], "600 K": [-0.14, -0.01, 0.19, null], "900 K": [-0.26, -0.08, 0.18, null]}, "conductivity_mass_in_electron_masses": {"300 K": [0.37, 0.37, 0.4, null], "600 K": [0.38, 0.38, 0.4, null], "900 K": [0.39, 0.39, 0.41, null]}, "seebeck_mass_in_electron_masses": {"300 K": [0.36, 0.36, 0.37, null], "600 K": [0.36, 0.37, 0.37, null], "900 K": [0.37, 0.37, 0.38, null]}, "highest_power_factor_over_relaxation_time_1e10_W_per_m_K2_s": {"300 K": 2.5, "600 K": 6.9, "900 K": 12}, "doping_at_that_power_factor_per_cm3": {"300 K": 2e+19, "600 K": 6e+19, "900 K": 1e+20}, "seebeck_coefficient_at_that_power_factor_microvolt_per_K": {"300 K": -131, "600 K": -131, "900 K": -134}, "gap_of_these_bands_eV": 3.14}, "structure": {"cell": {"a": 5.623, "b": 5.815, "c": 6.728, "alpha": 76.57, "beta": 75.97, "gamma": 87.93}, "sites": [["Zn", "2i", 0.0217, 0.2339, 0.3127], ["Zn", "2i", 0.3929, 0.7499, 0.9996], ["H", "2i", 0.4261, 0.4046, 0.3121], ["As", "2i", 0.1687, 0.2539, 0.7748], ["O", "2i", 0.045, 0.7523, 0.996], ["O", "2i", 0.0553, 0.1115, 0.6242], ["O", "2i", 0.2384, 0.5349, 0.6414], ["O", "2i", 0.3526, 0.3906, 0.1983], ["O", "2i", 0.4231, 0.1171, 0.8332]], "relaxed_in": "r²SCAN", "starting_structure": "a measured one from the Crystallography Open Database"}, "ground_state": {"method": "r²SCAN", "program": "dft", "energy_above_hull_meV_per_atom": 0, "magnetic_order": "none"}, "notes_on_the_results": {"notes": ["The bands have a gap of 3.14 eV, against a gap of 3.15 eV without spin–orbit coupling.", "Within 0.3 eV of their bottom, the conduction bands have minima at Γ (one valley).", "A null Seebeck coefficient at one doping is where the Fermi level would lie over 0.5 eV beyond the gap, which wasn't calculated."]}, "run_times": {"this_property": ["r²SCAN+SOC single point with band energies, 4 runs (18 atoms, 48 k-points): from 19 s (bands at 71 k-points) to 52 s (bands at 146 k-points) on 16 vCPUs (AMD EPYC), summing to 2.5 min.", "BoltzTraP2, band interpolation and Boltzmann transport (18 atoms, 11 bands, 424 irreducible k-points): 9 s on 4 vCPUs (Intel Xeon).", "BoltzTraP2, band interpolation and search for valleys (18 atoms, 11 bands, 424 irreducible k-points): 5 s on 4 vCPUs (Intel Xeon).", "Together these used 41 vCPU-minutes."]}}